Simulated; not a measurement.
{"formula": "AlVMoO7", "space_group": "Pnma", "property": "Seebeck coefficient against doping and temperature", "of": {"carriers": "electrons"}, "method": {"name": "Boltzmann equation at a constant relaxation time, on HSE06's bands with spin–orbit coupling, as our own script fitted them to its levels and r²SCAN's", "program": "The DFT code and BoltzTraP2 26.3.1", "known_error": "In our only tests with gaps over 1 eV in r²SCAN, on three oxides and TiCoSb, whose gaps reach 2.2 eV, it fell short of all 14 measured coefficients, typically by a third. Our checks add no k-points between the lines that a note describes, so a value can occasionally be off by several times what they show, above all where many bands cross near an edge, as in a supercell."}, "notes": ["Each mass is that of one parabolic band with as many electrons and the same conductivity or Seebeck coefficient.", "While one sign of carrier conducts, the coefficient depends on how the relaxation time changes with energy, and not on its length. The second set of values has scattering in proportion to the density of states, which in doped crystals missed measurements by more, nearly always falling short, and sometimes had the wrong sign.", "The highest power factor is sought among the dopings of 10¹⁷ to 10²¹ per cm³ that give the coefficient the carriers' own sign, and leave the Fermi level within 0.5 eV of the gap.", "Doping only moves the Fermi level in the static crystal's bands, which is crude at 10²¹ per cm³. Phonon drag and polarons are left out, and whether the crystal can be so doped or so heated isn't calculated.", "The remaining notes are on the crystal's structure and ground state.", "In our tests on thirteen oxides of pentavalent V, the gap in r²SCAN was from 13% narrower than the measured one to 30% wider, and more often wider."], "caution": "Some of these results are doubtful; see the notes after them.", "structure": {"cell": {"a": 12.788, "b": 5.372, "c": 8.171}, "sites": [["Al", "4c", 0.1123, 0.25, 0.2346], ["V", "4c", 0.0132, 0.25, 0.5695], ["Mo", "4c", 0.3555, 0.25, 0.454], ["O", "4c", 0.0921, 0.25, 0.7177], ["O", "4c", 0.2468, 0.25, 0.322], ["O", "4c", 0.4731, 0.25, 0.3423], ["O", "8d", 0.07, 0.0209, 0.4026], ["O", "8d", 0.1482, 0.008, 0.0848]], "relaxed_in": "r²SCAN", "starting_structure": "a measured one from the Crystallography Open Database"}, "values": {"net_doping_per_cm3": [1e+18, 1e+19, 1e+20, 1e+21], "seebeck_coefficient_microvolt_per_K": {"300 K": [-719, -521, -321, -110], "600 K": [-746, -548, -348, -140], "900 K": [-759, -561, -362, -154]}, "seebeck_coefficient_with_scattering_by_density_of_states_microvolt_per_K": {"300 K": [-752, -553, -353, -139], "600 K": [-772, -574, -374, -163], "900 K": [-778, -579, -380, -170]}, "seebeck_coefficient_by_axis_microvolt_per_K": {"a": {"300 K": [null, null, null, null], "600 K": [null, null, null, null], "900 K": [null, null, null, null]}, "b": {"300 K": [-720, -521, -321, -110], "600 K": [-746, -548, -349, -140], "900 K": [-759, -561, -362, -154]}, "c": {"300 K": [null, null, null, null], "600 K": [null, null, null, null], "900 K": [null, null, null, null]}}, "conductivity_over_relaxation_time_1e18_per_ohm_m_s": {"300 K": [0.0068, 0.068, 0.68, 6.4], "600 K": [0.0061, 0.061, 0.61, 5.8], "900 K": [0.0055, 0.055, 0.55, 5.1]}, "conductivity_over_relaxation_time_by_axis_1e18_per_ohm_m_s": {"a": {"300 K": [null, null, null, null], "600 K": [null, null, null, null], "900 K": [null, null, null, null]}, "b": {"300 K": [0.02, 0.2, 2.0, 19], "600 K": [0.018, 0.18, 1.8, 17], "900 K": [0.016, 0.16, 1.6, 15]}, "c": {"300 K": [null, null, null, null], "600 K": [null, null, null, null], "900 K": [null, null, null, null]}}, "fermi_level_above_the_conduction_band_bottom_eV": {"300 K": [-0.17, -0.11, -0.05, 0.03], "600 K": [-0.37, -0.25, -0.13, 0.02], "900 K": [-0.58, -0.4, -0.22, -0.01]}, "conductivity_mass_in_electron_masses": {"300 K": [4.2, 4.2, 4.2, 4.4], "600 K": [4.6, 4.6, 4.6, 4.9], "900 K": [5.1, 5.1, 5.2, 5.5]}, "seebeck_mass_in_electron_masses": {"300 K": [5.7, 5.7, 5.6, 4.0], "600 K": [3.5, 3.5, 3.5, 2.8], "900 K": [2.6, 2.6, 2.6, 2.1]}, "highest_power_factor_over_relaxation_time_1e10_W_per_m_K2_s": {"300 K": 10, "600 K": 13, "900 K": 13}, "doping_at_that_power_factor_per_cm3": {"300 K": 4e+20, "600 K": 6e+20, "900 K": 7e+20}, "seebeck_coefficient_at_that_power_factor_microvolt_per_K": {"300 K": -187, "600 K": -191, "900 K": -194}, "gap_of_these_bands_eV": 3.86}, "ground_state": {"method": "r²SCAN", "program": "dft", "energy_above_hull_meV_per_atom": 1, "magnetic_order": "none"}, "notes_on_the_results": {"notes": ["The bands are r²SCAN's, corrected by a fit to HSE06's own levels at 35 k-points. Near the edges the fit misses a point that is left out of it by about 3 meV, on average.", "The bands have a gap of 3.86 eV, against a gap of 2.61 eV in r²SCAN with spin–orbit coupling.", "The sums count the calculated bands' states within 1.2 eV of the band edges, with BoltzTraP2's limit on the Fermi function's argument (fd._FD_XMAX) set to 60. For the second set, our script finds the mean squared velocity at each energy in bins of 0.005 meV, on up to eight randomly shifted k-meshes.", "BoltzTraP2 interpolated the bands from 147 k-points that symmetry leaves distinct, and misses further points near the edges by about 1 meV. The crystal's lattice planes lie up to 12.8 Å apart, so each k-point near a band edge was put on a line of 12 across the zone, at right angles to those planes. As a check, the sums were repeated with lines of half as many, and with a Fourier series that is smoother from one line to the next, each time with other random shifts. That changes the given tables of Seebeck coefficients and conductivities by 4% or less, with a coefficient's size taken as at least 86 μV/K and at most 500. Any that it changes by over 5%, or doesn't give, is null, as is an axis's coefficient wherever its conductivity is. So is any mass or power factor that rests on one, or itself changes by over 10%, or whose best doping isn't settled. The values along an axis are null wherever it conducts under 2% as well as the best, since the fit's errors of a few meV can exceed the bands' own dispersion along it.", "The values without an axis are for grains of all orientations side by side. It can conduct under 5% as well along a and along c as it does at best, so the coefficient there is of little use."]}, "run_times": {"this_property": ["r²SCAN+SOC single point with band energies, 4 runs (40 atoms, 24 k-points): from 23 s (bands at 5 k-points) to 1.8 min (bands at 33 k-points) on 16 vCPUs, summing to 4.0 min.", "Gaussian-process model of a hybrid's correction to the bands, 3 runs: 1 s each on 4 vCPUs (AMD EPYC), summing to 3 s.", "HSE06+SOC single point with band energies, 5 runs (40 atoms, 8 k-points, bands at 6 k-points, light settings): 3.5 to 5.8 min each on 32 vCPUs (Intel Xeon), summing to 24 min.", "r²SCAN+SOC single point with band energies, 2 runs (40 atoms, 24 k-points): 72 s (bands at 44 k-points) and 11 min (bands at 43 k-points) on 16 vCPUs (Intel Xeon).", "BoltzTraP2, band interpolation and Boltzmann transport, 3 runs (40 atoms, 26 bands): from 22 s (84 irreducible k-points) to 27 s (147 irreducible k-points) on 4 vCPUs (AMD EPYC), summing to 76 s.", "Together these used 17 vCPU-hours."]}}